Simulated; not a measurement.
{"material": "amorphous SiO₂/largely crystalline HfO₂ with an oxide layer of 50% P and 50% W", "family": "dipole layers between amorphous silica and largely crystalline hafnia", "design": {"dopant": "W", "codopant": "P", "share": 50}, "added_cations_1e14_per_cm2": {"P": 3.63, "W": 3.63}, "method": "Learned potentials made this structure. NEP89 quenched the two films, and PET-MAD relaxed them, and then, with every mass set to 25 u, melted the middle of the stack at 5000 K, held it at 3200 K for 4.5 ps, cooled it to 1400 K in 9 ps and then to 100 K, and relaxed it. r²SCAN at 500 eV (PAW, Γ point, dipole correction) then relaxed it for up to 12 steps, towards 0.12 eV/Å. Atoms tagged 0 stayed where the potentials put them, and those tagged 2 moved as one body. The undoped stacks' and crystalline oxides' values were calculated beforehand in the DFT code, with the same PAW files. A threshold shift is the vacuum step of a blank, which is the same stack with a layer of HfO₂, less this stack's. In trials with P alone, no chain of bonds joined the silica to the hafnia in 3 of 16 cells. The shift of such a cell is that of two separate faces with the oxide between them, and not of a bonded gate stack.", "check_against_measurements": "This method missed its check: for six elements, differences between mean shifts were 0.32 V off, where 0.25 was allowed and predicting no change gives 0.44. That supports a large change's direction, and not its size. The other quantities are unchecked. No measured shift was compared for P. No measured shift was compared for W.", "limits": "There is no silicon channel, gate metal or fixed charge, and the layer was put at the interface by hand. The potentials have no explicit long-range electrostatics. PET-MAD's energies favour large dipoles more than r²SCAN's do, so it probably exaggerates differences between layers. The slab's free faces can set its gap. The melt's height is fixed by an assumed volume for each oxide, which the added thickness mostly repeats.", "note": "This is one small glass. Its step scatters from glass to glass by 0.6 to 1.2 V, depending on the layer, so only the mean of many is a prediction. A state's shares are as the DFT code divides it among the atoms, and another division would give other shares.", "zero_of_the_shifts": "The blank only adds HfO₂ to HfO₂, which should shift nothing, yet its vacuum step lies 0.26 ± 0.05 V from that of the stack with no layer, for an unknown cause. So the zero of these shifts is unsure by about that much, and those from the blank were mostly more negative than the measured ones.", "threshold_shift_of_all_cells_V": {"mean": -0.335, "standard_error": 0.097, "cells": 124, "mean_from_the_stack_with_no_layer": -0.058}, "r2SCAN": {"vacuum_step_hafnia_less_silica_eV": -0.027, "slab_gap_eV": 3.158, "highest_filled_state_shares": {"O": 0.95, "Si": 0.0, "Hf": 0.05, "W": 0.0, "P": 0.0}, "lowest_empty_state_shares": {"O": 0.4, "Si": 0.01, "Hf": 0.02, "W": 0.57, "P": 0.01}, "threshold_shift_V": -1.617, "largest_force_left_eV_per_angstrom": 0.092, "dopants": {"P": {"effective_coordination_number": 3.9, "oxygen_bond_angstrom": 1.537, "share_of_its_oxygens_on_Si": 0.33, "share_of_its_oxygens_on_Hf": 0.33}, "W": {"effective_coordination_number": 4.39, "oxygen_bond_angstrom": 1.824, "share_of_its_oxygens_on_Si": 0.11, "share_of_its_oxygens_on_Hf": 0.53}}, "Si_O_Si_bridges": 44, "oxygens_on_one_Si": 8, "O_O_bonds": 0}, "structure_from_the_learned_potentials": {"cell_angstrom": [10.5, 10.5, 30.0], "elements": "O Si Si O O Si Si O O Si O O Si O O O O O Si O O O O O O O O O Si O O Si O O O Si Si O O O Si O O O Si O O Si O O Si Si Si O Si O O O O Si O O Si Si Si O Si Si O O O O O O Hf O Hf Hf O O O O Hf Hf O Hf O O O O O O Hf Hf O O Hf Hf O O Hf O O Hf Hf O O O O Hf Hf O O Hf O O Hf O O O O O Hf O O Hf O Hf O Hf O O O O Hf O O O Hf O O O O Hf O O O O W O O O O O O O O O W O O W P O O O W P O P O O P O", "tags": "011101000001011010001111010101010000000011110111101000111001010111011001112211222121221112221211221122122221111211211122121212111222221211221121111111111111111111111111111111", "positions_angstrom": [[0.079, 10.281, 7.422], [9.682, 2.211, 15.046], [7.988, 5.543, 10.297], [0.986, 3.581, 9.575], [1.404, 2.57, 7.218], [6.984, 3.452, 8.777], [5.028, 10.358, 6.786], [2.867, 2.865, 5.108], [10.083, 4.404, 7.442], [9.795, 4.608, 5.83], [2.537, 8.238, 8.191], [7.079, 5.056, 9.042], [1.362, 2.436, 5.597], [9.139, 9.031, 11.534], [4.93, 0.598, 10.81], [9.0, 10.304, 5.263], [7.742, 7.111, 10.413], [5.268, 10.115, 8.366], [1.043, 3.939, 8.018], [8.203, 4.44, 5.479], [8.777, 9.074, 8.89], [5.375, 5.764, 11.678], [10.093, 9.547, 14.845], [0.791, 8.961, 10.022], [4.459, 1.349, 6.483], [0.853, 9.956, 12.627], [0.972, 0.906, 5.206], [4.705, 8.177, 10.249], [0.024, 10.211, 5.785], [1.108, 4.854, 11.848], [4.045, 9.175, 6.254], [5.858, 1.933, 10.992], [6.815, 3.069, 7.262], [0.403, 8.743, 5.264], [2.076, 5.134, 7.623], [9.358, 0.05, 8.474], [3.682, 5.298, 7.845], [0.218, 3.483, 5.07], [10.279, 6.094, 5.381], [7.656, 1.917, 5.144], [4.345, 6.625, 10.677], [0.621, 7.425, 12.182], [8.648, 1.217, 15.724], [10.23, 1.334, 13.72], [0.621, 7.326, 6.004], [4.071, 5.615, 9.419], [5.449, 3.185, 12.05], [5.325, 9.705, 9.962], [8.388, 2.92, 9.354], [2.228, 7.192, 5.793], [0.232, 8.865, 11.569], [4.264, 2.882, 5.954], [7.805, 0.562, 6.008], [8.265, 0.832, 7.553], [8.797, 1.989, 10.604], [5.792, 2.722, 9.578], [9.835, 2.854, 11.498], [6.435, 10.212, 6.004], [4.238, 3.925, 7.212], [1.542, 6.354, 11.416], [4.31, 6.599, 7.092], [1.306, 6.502, 9.81], [3.308, 7.849, 6.802], [0.104, 4.106, 10.824], [1.138, 7.816, 8.874], [9.629, 0.797, 9.881], [7.058, 3.302, 5.692], [8.134, 8.671, 10.324], [3.082, 6.693, 11.675], [5.545, 3.432, 5.075], [0.199, 7.421, 7.588], [7.422, 1.585, 11.368], [9.734, 7.188, 21.296], [6.541, 5.72, 16.297], [4.171, 3.752, 23.404], [0.289, 3.754, 24.879], [5.914, 9.064, 20.856], [3.554, 7.495, 19.196], [5.586, 5.506, 22.921], [3.056, 5.501, 23.116], [2.73, 0.25, 24.927], [9.602, 2.044, 19.389], [6.834, 2.001, 24.505], [0.5, 5.443, 20.813], [8.308, 5.502, 23.117], [6.835, 9.0, 24.505], [3.072, 0.82, 17.239], [1.722, 3.752, 21.18], [9.604, 5.503, 19.338], [7.98, 7.25, 24.928], [5.54, 3.754, 24.876], [5.583, 2.004, 22.919], [3.168, 3.637, 19.761], [1.586, 8.999, 24.506], [10.024, 8.43, 19.119], [9.646, 3.756, 21.24], [1.585, 5.5, 24.507], [4.172, 7.252, 23.406], [1.462, 4.757, 18.906], [4.666, 9.269, 19.293], [1.585, 2.001, 24.505], [0.289, 0.254, 24.878], [4.452, 2.088, 19.327], [9.422, 3.751, 23.405], [9.421, 7.253, 23.405], [0.288, 7.256, 24.881], [0.334, 2.005, 22.921], [6.987, 0.39, 21.124], [9.6, 0.193, 21.057], [8.453, 7.244, 19.577], [5.768, 5.559, 20.738], [3.058, 9.0, 23.117], [3.63, 2.132, 14.78], [8.356, 3.857, 19.499], [7.98, 0.25, 24.927], [2.711, 3.667, 16.726], [8.341, 9.804, 16.059], [1.813, 6.991, 20.51], [2.73, 7.248, 24.929], [3.057, 2.003, 23.116], [6.973, 7.257, 21.035], [8.307, 9.002, 23.116], [3.173, 0.316, 19.508], [2.731, 3.75, 24.93], [7.136, 5.553, 19.21], [9.421, 0.252, 23.403], [2.636, 6.715, 17.344], [5.781, 2.036, 20.83], [4.401, 0.326, 21.269], [4.17, 0.252, 23.404], [5.538, 0.256, 24.877], [0.336, 5.506, 22.922], [8.307, 2.002, 23.115], [5.538, 7.255, 24.88], [0.727, 8.772, 20.583], [0.335, 9.005, 22.921], [0.317, 5.44, 16.291], [1.641, 0.178, 20.92], [6.836, 5.5, 24.506], [5.586, 9.004, 22.922], [4.477, 7.36, 21.121], [4.448, 3.722, 21.333], [7.981, 3.75, 24.929], [0.575, 1.974, 20.788], [9.551, 5.224, 10.288], [6.163, 2.878, 15.892], [7.189, 1.89, 19.208], [6.918, 3.769, 20.937], [7.334, 4.078, 15.796], [8.803, 10.464, 17.966], [6.332, 10.147, 15.937], [8.807, 3.55, 14.684], [7.548, 8.852, 14.367], [1.937, 2.033, 19.289], [1.731, 0.314, 14.826], [7.622, 7.84, 17.129], [7.495, 4.639, 11.603], [8.187, 3.853, 17.33], [2.435, 1.828, 15.939], [5.584, 7.806, 15.51], [7.56, 9.188, 19.599], [8.344, 0.479, 19.62], [0.462, 10.488, 14.044], [2.203, 9.043, 19.103], [5.281, 7.209, 17.904], [5.11, 9.5, 13.681], [1.752, 5.183, 17.177], [6.129, 4.577, 12.368], [4.146, 5.404, 19.417], [6.07, 9.177, 14.73], [0.579, 2.475, 15.834], [6.829, 9.553, 10.477], [6.266, 7.185, 16.783], [6.365, 4.737, 13.822]]}, "structure_after_r2SCAN": {"cell_angstrom": [10.5, 10.5, 30.0], "elements": "O Si Si O O Si Si O O Si O O Si O O O O O Si O O O O O O O O O Si O O Si O O O Si Si O O O Si O O O Si O O Si O O Si Si Si O Si O O O O Si O O Si Si Si O Si Si O O O O O O Hf O Hf Hf O O O O Hf Hf O Hf O O O O O O Hf Hf O O Hf Hf O O Hf O O Hf Hf O O O O Hf Hf O O Hf O O Hf O O O O O Hf O O Hf O Hf O Hf O O O O Hf O O O Hf O O O O Hf O O O O W O O O O O O O O O W O O W P O O O W P O P O O P O", "tags": "011101000001011010001111010101010000000011110111101000111001010111011001112211222121221112221211221122122221111211211122121212111222221211221121111111111111111111111111111111", "positions_angstrom": [[0.079, 10.281, 7.422], [9.261, 2.18, 14.815], [7.966, 5.549, 10.266], [0.977, 3.596, 9.574], [1.404, 2.57, 7.218], [6.991, 3.44, 8.772], [5.028, 10.358, 6.786], [2.867, 2.865, 5.108], [10.083, 4.404, 7.442], [9.795, 4.608, 5.83], [2.537, 8.238, 8.191], [7.074, 5.041, 9.008], [1.362, 2.436, 5.597], [9.094, 8.979, 11.486], [4.902, 0.61, 10.808], [9.0, 10.304, 5.263], [7.689, 7.108, 10.335], [5.268, 10.115, 8.366], [1.043, 3.939, 8.018], [8.203, 4.44, 5.479], [8.764, 9.074, 8.855], [5.372, 5.791, 11.536], [9.745, 9.488, 14.567], [0.764, 8.964, 9.99], [4.459, 1.349, 6.483], [0.734, 10.018, 12.536], [0.972, 0.906, 5.206], [4.644, 8.204, 10.171], [0.024, 10.211, 5.785], [1.083, 4.876, 11.851], [4.045, 9.175, 6.254], [5.841, 1.933, 10.971], [6.815, 3.069, 7.262], [0.403, 8.743, 5.264], [2.076, 5.134, 7.623], [9.358, 0.05, 8.474], [3.682, 5.298, 7.845], [0.218, 3.483, 5.07], [10.279, 6.094, 5.381], [7.656, 1.917, 5.144], [4.302, 6.674, 10.638], [0.618, 7.454, 12.176], [8.268, 1.104, 15.409], [9.905, 1.311, 13.516], [0.621, 7.326, 6.004], [4.025, 5.63, 9.407], [5.41, 3.21, 11.989], [5.294, 9.716, 9.967], [8.394, 2.912, 9.339], [2.228, 7.192, 5.793], [0.187, 8.863, 11.528], [4.264, 2.882, 5.954], [7.805, 0.562, 6.008], [8.265, 0.832, 7.553], [8.792, 1.994, 10.603], [5.793, 2.702, 9.548], [9.817, 2.883, 11.477], [6.435, 10.212, 6.004], [4.238, 3.925, 7.212], [1.53, 6.371, 11.424], [4.31, 6.599, 7.092], [1.302, 6.508, 9.812], [3.308, 7.849, 6.802], [0.09, 4.131, 10.818], [1.137, 7.813, 8.87], [9.623, 0.795, 9.883], [7.058, 3.302, 5.692], [8.093, 8.659, 10.274], [3.072, 6.698, 11.674], [5.545, 3.432, 5.075], [0.199, 7.421, 7.588], [7.404, 1.598, 11.35], [9.066, 7.294, 20.923], [5.996, 5.623, 16.168], [3.483, 3.829, 23.036], [-0.399, 3.832, 24.51], [5.229, 9.128, 20.504], [2.869, 7.592, 18.849], [4.898, 5.584, 22.553], [2.368, 5.579, 22.748], [2.042, 0.328, 24.558], [8.93, 2.086, 19.066], [6.146, 2.078, 24.136], [-0.166, 5.548, 20.452], [7.62, 5.58, 22.748], [6.147, 9.078, 24.136], [2.727, 0.942, 16.959], [1.053, 3.839, 20.768], [8.928, 5.586, 19.001], [7.292, 7.328, 24.56], [4.852, 3.832, 24.508], [4.895, 2.082, 22.551], [2.499, 3.722, 19.352], [0.898, 9.077, 24.138], [9.344, 8.5, 18.717], [8.993, 3.84, 20.882], [0.897, 5.578, 24.138], [3.484, 7.33, 23.037], [0.76, 4.89, 18.504], [3.995, 9.337, 18.928], [0.897, 2.078, 24.136], [-0.399, 0.332, 24.509], [3.783, 2.178, 18.988], [8.734, 3.829, 23.036], [8.733, 7.331, 23.036], [-0.4, 7.334, 24.512], [-0.354, 2.083, 22.552], [6.319, 0.47, 20.774], [8.926, 0.21, 20.681], [7.763, 7.312, 19.206], [5.08, 5.619, 20.377], [2.37, 9.078, 22.748], [3.066, 2.285, 14.467], [7.708, 3.919, 19.214], [7.292, 0.328, 24.559], [2.269, 3.787, 16.541], [7.946, 9.694, 15.747], [1.132, 7.091, 20.135], [2.042, 7.326, 24.561], [2.369, 2.081, 22.747], [6.281, 7.312, 20.665], [7.619, 9.08, 22.748], [2.518, 0.391, 19.173], [2.043, 3.828, 24.562], [6.458, 5.579, 18.868], [8.733, 0.33, 23.035], [2.001, 6.861, 16.971], [5.109, 2.129, 20.479], [3.734, 0.395, 20.904], [3.482, 0.33, 23.035], [4.85, 0.334, 24.509], [-0.352, 5.584, 22.554], [7.619, 2.08, 22.746], [4.85, 7.332, 24.512], [0.018, 8.872, 20.205], [-0.353, 9.082, 22.552], [-0.175, 5.483, 15.806], [0.97, 0.274, 20.568], [6.148, 5.578, 24.138], [4.898, 9.082, 22.553], [3.793, 7.435, 20.755], [3.761, 3.812, 20.95], [7.293, 3.828, 24.56], [-0.071, 2.06, 20.422], [9.531, 5.246, 10.276], [5.75, 2.836, 15.605], [6.519, 1.975, 18.865], [6.249, 3.841, 20.633], [6.899, 4.061, 15.552], [8.077, 10.513, 17.621], [6.028, 10.006, 15.16], [8.363, 3.483, 14.431], [7.388, 8.335, 14.168], [1.256, 2.106, 18.878], [1.326, 0.33, 14.807], [7.048, 7.794, 16.923], [7.46, 4.64, 11.566], [7.766, 3.831, 17.071], [1.995, 1.976, 15.744], [5.164, 7.67, 15.154], [6.868, 9.254, 19.275], [7.653, 0.543, 19.282], [0.153, 10.498, 13.912], [1.518, 9.144, 18.741], [4.642, 7.265, 17.548], [5.152, 8.882, 12.945], [1.19, 5.295, 16.814], [6.062, 4.616, 12.258], [3.452, 5.496, 19.042], [5.907, 8.769, 14.197], [0.123, 2.536, 15.632], [6.811, 9.566, 10.427], [5.712, 7.115, 16.527], [6.171, 4.868, 13.71]]}, "run_times": ["melt and quench of 2 cells with the learned potential PET-MAD, 64 runs (174 atoms): 2,220 to 6,675 s each on 4 vCPUs (AMD EPYC, Intel Xeon).", "r²SCAN relaxation, 128 runs (174 atoms): 137 to 687 s each on 16 vCPUs (AMD EPYC, Intel Xeon).", "HSE06 single point, 4 runs (174 atoms): 412 to 804 s each on 16 vCPUs (AMD EPYC, Intel Xeon)."]}